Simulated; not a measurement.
{"fragment": "H2", "formula": "H2", "covered_by": "CH2CHCHCH2*, 2 in the cell, or 2.0 a nm²", "face": "Ru(0001)", "about": "Part of a network of reactions for the thermal atomic layer deposition of Ru on itself. The slab was cut from the crystal at rev-vdW-DF2's lattice (a = 2.711, c = 4.276 Å), and is 6.4 Å thick, with its lowest 50% of atoms held. In rev-vdW-DF2's tests of this slab with Cl, CO and an adatom, a finer k-mesh than the energies' moved an energy of adsorption by up to 0.01 eV (0.5%), a wider cell (where the site was the same) by 0.01 eV (0.6%), and more held layers by 0.07 eV (3.3%), where the percentages are of those energies' mean size.", "method": "Plane-wave PAW DFT in our DFT code. rev-vdW-DF2 made the structures and vibrations, from starts that learned potentials proposed, and r²SCAN+rVV10, optB88-vdW and RPBE are single points on those structures. optB88-vdW is close kin to rev-vdW-DF2, so their agreement shows little. RPBE has no dispersion, so it binds large fragments too weakly, to the slab and to each other. A star marks what is adsorbed. Energies are electronic, with no zero-point energy unless they say so. PET-MAD ran with D3 dispersion. The slab is Ru64, with its lowest 32 atoms held, in a cell of 1.02 nm² by 22.5 Å, with a dipole correction. Its k-mesh is 2×2 shifted for structures and 3×3 shifted for energies, which are extrapolated from a Gaussian smearing of 0.2 eV. Each energy had a search for lower electronic states. rev-vdW-DF2's also tested for a magnet, and the other methods have spin only where it found one. In a bond or a structure the slab's atoms are marked (s) and the layer's (l), and z is from the slab's highest atom under the layer alone. Atoms count as bonded within 1.22 times the sum of their covalent radii plus 0.1 Å, and hollows of different stacking aren't told apart. Wavenumbers are with the slab held still, so by the reduced mass the stretch of a bond to one of its atoms is too low, by up to about half where that atom is much the lighter. The layer is held still too, so the stretch of a heavy atom's bond to one of its light atoms can be several times too low. The layer's copies are spectators, and whatever the equation names is added to them. Every structure has that same count, which stay whole on the slab but are arranged anew, and its energy is taken against the layer alone, as its own search arranged it, which needn't be the lowest way. What is added can squeeze the spectators into the rest of a small cell, which can cost more than on a wide face at this coverage. Only a metal atom that is added, bare or in a complex, may bond to spectators, and not if one of its ligands is their like. Any other bond to one counts as another species, and so as another step. Whether such a layer would form, or last at a process's temperature, isn't tested here.", "the_layer_alone_in_rev-vdW-DF2": {"copies_by_their_bonds": {"C to 1 Ru (×2); C to 2 Ru; C to 3 Ru": 2}}, "known_errors": ["Against 9 binding energies of H, O and small molecules on Ru, Rh and Ir, derived from measurements, the mean absolute error was 0.33 eV (29% of the mean size) in rev-vdW-DF2, 0.49 (43%) in r²SCAN+rVV10, 0.33 (29%) in optB88-vdW and 0.29 (25%) in RPBE. In rev-vdW-DF2, all of them were too strong. RPBE's error is mostly that of NH₃ and two alkanes, which it binds too weakly or not at all. In rev-vdW-DF2, 7 differences between them of over 0.2 eV (0.61 on average) were 25% off, and 100% had the right sign. So rev-vdW-DF2 missed our pass mark (0.2 eV and 25%, with differences under 50% off and 85% right in sign). Trends between faces are barely tested. No measured case had a halogen, a precursor or a large ligand, or was on Mo or a compound.", "That check is of clean faces. Among spectators only two values were checked, water's binding among O on Ru and CO's barrier to burning among O on Rh (with 0.44 of a layer, against the measured 0.5), and the mean absolute error was 0.18 eV (20% of the mean size) in rev-vdW-DF2, 0.33 (37%) in r²SCAN+rVV10, 0.18 (21%) in optB88-vdW and 0.27 (30%) in RPBE. These are too few for a pass.", "A lower arrangement may exist. A fragment that is no step's reactant has seldom had such a start.", "Of 161 random states and tops on covered faces, a search twice as long from another seed found one lower by over 0.1 eV for 29 (18%), by 1.12 eV at most, and only a higher one for 25. It found one for 1 of the 2 that had none.", "In 14 random cases with no spin in the narrower cells, VASP's r²SCAN+rVV10 gave the saddles' heights over their two ends within 0.008 eV of this program's on average (1.0% of their mean size), and 0.04 eV at worst."], "search": "The learned potential PET-MAD relaxed 56 starts, and then 32 changes to the lowest. The starts brought the free molecule down onto the layer or into a hole in it, or took its poses from the clean face, so a lower form may lie behind a barrier. Another learned potential relaxed the lowest again. DFT relaxed 6 of the proposed structures.", "reaction": "H2(g) → H2*", "its_energy_eV": {"covered": {"rev-vdW-DF2": -0.4, "r²SCAN+rVV10": -0.53, "optB88-vdW": -0.37, "RPBE": -0.17, "range": "0.36 eV, 98% of their mean size (0.16 eV without RPBE)", "signs": "agree"}, "clean": {"rev-vdW-DF2": -0.52, "r²SCAN+rVV10": -0.69, "optB88-vdW": -0.44, "RPBE": -0.28}}, "rise_from_the_clean_face_eV": {"rev-vdW-DF2": 0.12, "r²SCAN+rVV10": 0.16, "optB88-vdW": 0.07, "RPBE": 0.11, "range": "0.09 eV, 78% of their mean size (0.09 eV without RPBE)", "signs": "agree"}, "entrance": "PET-MAD pressed the molecule through the layer onto the slab and lifted it off in several ways, and DFT relaxed only the highest point of the lowest one or two, with the height of its centre held and springs that keep its bonds from stretching far, which can raise it. A point whose layer then moved by over 0.8 Å is passed over, so the easiest way in may be lower. It lay 3.3 Å from the slab, and at -0.03 eV against the free molecule in rev-vdW-DF2. So no clear barrier over the gas was seen, but the potential may hide one further in.", "in_rev-vdW-DF2": {"bonded": "H to 1 Ru (×2)", "bonded_on_the_clean_face": "H to 1 Ru (×2)", "bonds_to_the_slab_Å": {"H1–Ru(s)": [1.72], "H2–Ru(s)": [1.72]}, "own_bonds_Å": {"H1–H2": 0.96}, "bader_charge_e": -0.1, "bader_charges_e": {"H1": -0.06, "H2": -0.04}, "work_function_eV": {"the_layer_alone": 3.98, "with_it": 3.88}, "wavenumbers_cm-1": "161 276 331 725 1770 2057", "to_the_nearest_spectators_Å": ["H1–H(l) 3.13", "H1–H(l) 3.77"], "structure_Å": "H1 0.00 0.00 1.71; H2 -0.90 0.33 1.66; Ru(s) -0.37 0.12 0.04; H(l) 1.51 -2.68 2.33; H(l) 3.00 2.08 2.66"}, "doubts": ["Some of these results are doubtful; see the notes after them."], "notes_on_the_results": {"doubts": ["In rev-vdW-DF2 1 of 6 starts of H2* didn't stay as they were. The lowest of those became 2 H*, 0.06 eV above the given state, which may be short-lived.", "On PET-MAD 9 of 40 starts of H2* on the clean face broke up, so it may split as it lands. Its state is only the lowest that stayed whole."]}, "run_times": ["a search for a fragment's layers with the learned potential PET-MAD (124 atoms): 1,649 s on 16 vCPUs (AMD EPYC).", "anneals by molecular dynamics, and relaxations with a learned potential, and not DFT (84 atoms): 85 s on one shared H100.", "relaxations with a learned potential, and not DFT, 2 runs (84 to 86 atoms): 1 to 2 s each on one shared H100.", "rev-vdW-DF2 relaxation of a slab in our DFT code, 10 runs (84 to 86 atoms): 66 to 660 s each on 16 vCPUs (AMD EPYC, Intel Xeon).", "rev-vdW-DF2 single point on a slab in our DFT code, with a search for lower electronic states, 5 runs (84 to 86 atoms): 41 to 842 s each on 16 vCPUs (AMD EPYC, Intel Xeon).", "a search for a fragment's poses with the learned potential PET-MAD (66 atoms): 158 s on 16 vCPUs (AMD EPYC).", "a search for a fragment's poses among spectators with the learned potential PET-MAD (86 atoms): 323 s on 16 vCPUs (AMD EPYC).", "r²SCAN+rVV10 single point on a slab in our DFT code, with a search for lower electronic states, 3 runs (84 to 86 atoms): 269 to 310 s each on 16 vCPUs (Intel Xeon).", "optB88-vdW single point on a slab in our DFT code, with a search for lower electronic states, 3 runs (84 to 86 atoms): 56 to 125 s each on 16 vCPUs (AMD EPYC, Intel Xeon).", "RPBE single point on a slab in our DFT code, with a search for lower electronic states, 3 runs (84 to 86 atoms): 48 to 71 s each on 16 vCPUs (AMD EPYC, Intel Xeon).", "rev-vdW-DF2 force constants of an adsorbate by finite differences in our DFT code (86 atoms): 148 s on 16 vCPUs (AMD EPYC).", "rev-vdW-DF2 relaxation with a molecule's height held in our DFT code, with the learned potential PET-MAD choosing the steps, 2 runs (86 atoms): 94 to 110 s each on 16 vCPUs (AMD EPYC, Intel Xeon)."]}